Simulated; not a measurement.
{"formula": "Y2AgP2O", "space_group": "C2/m", "property": "Seebeck coefficient against doping and temperature", "of": {"carriers": "electrons"}, "method": {"name": "Boltzmann equation at a constant relaxation time, on HSE06's bands with spin–orbit coupling, as our own script fitted them to its levels and r²SCAN's", "program": "The DFT code and BoltzTraP2 26.3.1", "known_error": "In our tests on five undoped semimetals at 300 K, it had the wrong sign in two, and missed the measured coefficients by 8 to 79 μV/K, while it gave another, Fe₂VAl, a false gap of about 1 eV. In later tests with the DFT code on ScAs and WSi₂, whose bands overlap by over 1 eV, it had the right signs, and missed their small coefficients by up to 7 μV/K. In our tests on 16 doped crystals with gaps under 1 eV in r²SCAN, it missed 66 measured coefficients by 20 μV/K in the median, and nine in ten by under 70."}, "notes": ["BoltzTraP2 interpolated the bands from 386 k-points that symmetry leaves distinct, and misses further points near the edges by about 2 meV.", "The undoped values hang on the gap, and the coefficient above all on the assumption that electrons and holes have the same relaxation time. At 300 K they hold only for a perfect crystal, since a real one's defects can outnumber so few carriers.", "Each mass is that of one parabolic band with as many electrons and the same conductivity or Seebeck coefficient. Those are of the electrons alone, and count the undoped crystal's own among them.", "While one sign of carrier conducts, the coefficient depends on how the relaxation time changes with energy, and not on its length. The second set of values has scattering in proportion to the density of states, which in doped crystals missed measurements by more, nearly always falling short, and sometimes had the wrong sign.", "The highest power factor is sought among the dopings of 10¹⁷ to 10²¹ per cm³ that give the coefficient the carriers' own sign, and leave the Fermi level within 0.5 eV of the gap.", "Doping only moves the Fermi level in the static crystal's bands, which is crude at 10²¹ per cm³. Phonon drag and polarons are left out, and whether the crystal can be so doped or so heated isn't calculated.", "The remaining notes are on the crystal's structure and ground state.", "r²SCAN puts Cu's and Ag's filled d levels too high, so such a compound's gap is typically 0.6 to 1.1 eV too narrow, and can close."], "caution": "Some of these results are doubtful; see the notes after them.", "structure": {"cell": {"a": 14.785, "b": 4.062, "c": 10.634, "beta": 135.46}, "sites": [["Y", "4i", 0.124, 0, 0.3079], ["Y", "4i", 0.1809, 0, 0.7024], ["Ag", "4i", 0.3574, 0, 0.1042], ["P", "4i", 0.1432, 0, 0.0467], ["P", "4i", 0.4653, 0, 0.5651], ["O", "4i", 0.2863, 0, 0.6257]], "relaxed_in": "r²SCAN", "starting_structure": "a guess, made by putting other elements into a structure that a learned potential had relaxed, and scaling its cell"}, "values": {"net_doping_per_cm3": [1e+18, 1e+19, 1e+20, 1e+21], "seebeck_coefficient_microvolt_per_K": {"300 K": [-452, -262, -98, -17], "600 K": [-125, -314, -153, -32], "900 K": [-20, -129, -184, -45]}, "seebeck_coefficient_with_scattering_by_density_of_states_microvolt_per_K": {"300 K": [-372, -191, -76, -15], "600 K": [-188, -275, -123, -22], "900 K": [-105, -173, -153, -33]}, "seebeck_coefficient_by_axis_microvolt_per_K": {"best conducting": {"300 K": [-461, -270, -101, -21], "600 K": [-284, -334, -157, -38], "900 K": [-162, -231, -194, -52]}, "second": {"300 K": [-434, -245, -90, 8], "600 K": [-121, -300, -141, 7], "900 K": [5, -106, -165, 1]}, "third": {"300 K": [-405, -230, -89, -39], "600 K": [460, 69, -158, -56], "900 K": [378, 370, -86, -64]}}, "conductivity_over_relaxation_time_1e18_per_ohm_m_s": {"300 K": [0.083, 0.82, 7.5, 43], "600 K": [0.27, 0.78, 6.9, 42], "900 K": [1.4, 1.5, 6.4, 41]}, "conductivity_over_relaxation_time_by_axis_1e18_per_ohm_m_s": {"best conducting": {"300 K": [0.17, 1.7, 16, 110], "600 K": [0.46, 1.7, 15, 100], "900 K": [2.3, 2.9, 14, 100]}, "second": {"300 K": [0.077, 0.73, 5.8, 18], "600 K": [0.21, 0.63, 5.2, 18], "900 K": [1.0, 1.2, 4.6, 17]}, "third": {"300 K": [0.0051, 0.047, 0.33, 4.0], "600 K": [0.12, 0.063, 0.32, 4.0], "900 K": [0.75, 0.54, 0.39, 3.7]}}, "undoped_seebeck_coefficient_microvolt_per_K": {"300 K": -37, "600 K": -17, "900 K": -6}, "undoped_seebeck_coefficient_with_scattering_by_density_of_states_microvolt_per_K": {"300 K": -140, "600 K": -108, "900 K": -95}, "undoped_seebeck_coefficient_by_axis_microvolt_per_K": {"best conducting": {"300 K": -417, "600 K": -209, "900 K": -151}, "second": {"300 K": -121, "600 K": -12, "900 K": 20}, "third": {"300 K": 724, "600 K": 461, "900 K": 376}}, "undoped_conductivity_over_relaxation_time_1e18_per_ohm_m_s": {"300 K": 0.0029, "600 K": 0.25, "900 K": 1.4}, "undoped_conductivity_over_relaxation_time_by_axis_1e18_per_ohm_m_s": {"best conducting": {"300 K": 0.004, "600 K": 0.4, "900 K": 2.2}, "second": {"300 K": 0.0024, "600 K": 0.2, "900 K": 1.0}, "third": {"300 K": 0.0023, "600 K": 0.16, "900 K": 0.79}}, "undoped_carriers_of_each_sign_per_cm3": {"300 K": 1.8e+16, "600 K": 1.8e+18, "900 K": 1.1e+19}, "fermi_level_above_the_conduction_band_bottom_eV": {"300 K": [-0.06, 0.0, 0.1, 0.45], "600 K": [-0.15, -0.07, 0.08, 0.45], "900 K": [-0.15, -0.12, 0.04, 0.44]}, "conductivity_mass_in_electron_masses": {"300 K": [0.34, 0.34, 0.38, 0.66], "600 K": [0.38, 0.38, 0.41, 0.67], "900 K": [0.42, 0.42, 0.44, 0.69]}, "seebeck_mass_in_electron_masses": {"300 K": [0.73, 0.75, 0.75, 0.58], "600 K": [0.71, 0.71, 0.68, 0.53], "900 K": [0.66, 0.66, 0.64, 0.5]}, "highest_power_factor_over_relaxation_time_1e10_W_per_m_K2_s": {"300 K": 8.1, "600 K": 16, "900 K": 23}, "doping_at_that_power_factor_per_cm3": {"300 K": 5e+19, "600 K": 9e+19, "900 K": 1e+20}, "seebeck_coefficient_at_that_power_factor_microvolt_per_K": {"300 K": -144, "600 K": -165, "900 K": -158}, "gap_of_these_bands_eV": 0.35}, "ground_state": {"method": "r²SCAN", "program": "dft", "energy_above_hull_meV_per_atom": 92, "magnetic_order": "none"}, "notes_on_the_results": {"notes": ["The bands are r²SCAN's, corrected by a fit to HSE06's own levels at 53 k-points. Near the edges the fit misses a point that is left out of it by about 12 meV, on average.", "The bands have a gap of 0.35 eV, against a gap of 0.11 eV in r²SCAN with spin–orbit coupling. HSE06 was made self-consistent on a thin k-mesh, which can widen a narrow gap by about 0.05 eV.", "Within 0.3 eV of their bottom, the conduction bands have minima at Γ (one valley).", "The undoped crystal's own electrons and holes change the coefficient by 10 μV/K or more up to 10¹⁹ per cm³ at 600 K and up to 10¹⁹ at 900 K, and the second set's often at heavier doping and lower temperature too. Those values hang on the gap, and on giving electrons and holes the same relaxation time.", "The values without an axis are for grains of all orientations side by side. In so low a symmetry the axes are the conductivity's principal ones, which are found anew at each doping and temperature. It can conduct under 5% as well along the third as it does at best, so the coefficient there is of little use, and a few carriers of the other sign can set it.", "The remaining notes are on the crystal's structure and ground state.", "The crystal's relaxation moved far from the starting structure."]}, "run_times": {"this_property": ["r²SCAN+SOC single point with band energies, 8 runs (12 atoms, 81 k-points): from 13 s (bands at 11 k-points) to 40 s (bands at 72 k-points) on 16 vCPUs (Intel Xeon), summing to 3.6 min.", "Gaussian-process model of a hybrid's correction to the bands, 4 runs: 2 to 3 s each on 4 vCPUs (Intel Xeon), summing to 10 s.", "HSE06+SOC single point with band energies, 3 runs (12 atoms, 24 k-points, light settings): from 1.7 min (bands at 12 k-points) to 3.0 min (bands at 18 k-points) on 16 vCPUs (Intel Xeon), summing to 7.1 min.", "BoltzTraP2, band interpolation and Boltzmann transport (12 atoms, 6 bands, 386 irreducible k-points): 5 s on 4 vCPUs (Intel Xeon).", "BoltzTraP2, band interpolation and search for valleys (12 atoms, 6 bands, 386 irreducible k-points): 4 s on 4 vCPUs (Intel Xeon).", "Together these used 2.9 vCPU-hours."]}}